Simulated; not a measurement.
{"formula": "Cu3Au", "space_group": "Pm-3m", "property": "sound speeds, the Debye temperature, and rough estimates of the thermal conductivity", "method": {"name": "Christoffel's equation for sound, starting from the crystal as relaxed in rVV10", "program": "VASP 6.6.1", "run_in": "rVV10", "by_quantity": ["Debye temperature, longitudinal speed of sound, transverse speed of sound: rVV10, from the elastic constants"], "in_general": "The elastic constants, from strained cells in the ground state's own method, give the speeds and the Debye temperature. Cahill's model gives the conductivity of a glass, and Slack's formula a rough one for the crystal, with no scattering calculated and the anharmonicity guessed from Poisson's ratio. In our test on 51 measured crystals, with r²SCAN's elastic constants, Slack's was typically off by a factor of 2.6, either way. The ground state's own program gives the stresses. Our own scripts fit the elastic constants to them, and apply the published formulas."}, "values": {"longitudinal_sound_speed_of_a_polycrystal_in_km/s": 4.07, "shear_sound_speed_of_a_polycrystal_in_km/s": 1.9, "Debye_mean_of_the_sound_speeds_in_km/s": 2.12, "highest_sound_speed_in_any_direction_in_km/s": 4.34, "lowest_sound_speed_in_any_direction_in_km/s": 1.43, "acoustic_impedance_of_a_polycrystal_in_MRayl": 47.4, "Debye_temperature_from_the_elastic_constants_in_K": 263, "least_lattice_thermal_conductivity_at_300_K_by_Cahill's_model_in_W/(m_K)": 0.71, "lattice_thermal_conductivity_at_300_K_by_Slack's_formula_in_W/(m_K)": null}, "structure": {"cell": {"a": 3.809}, "sites": [["Cu", "3c", 0, 0.5, 0.5], ["Au", "1a", 0, 0, 0]], "relaxed_in": "rVV10", "starting_structure": "a measured one from the Crystallography Open Database"}, "notes_on_the_results": {"notes": ["Sound, from the elastic constants by VASP's rVV10: in a polycrystal 4.07 km/s lengthwise and 1.90 in shear, from a bulk modulus of 137 GPa, a shear modulus of 42.3 GPa and a density of 11.65 g/cm³. Its acoustic impedance is 47.4 MRayl.", "The three waves' speeds in km/s are 3.81, 2.30 and 2.30 along a. Over all directions they range from 1.43 to 4.34.", "Debye temperature: 263 K, from a mean speed of 2.12 km/s, which is over the single crystal's directions and weights the slowest waves most.", "Cahill's model gives 0.71 W/(m K) at 300 K for the conductivity that its lattice would have as a glass, which is roughly the least that it could have.", "In rVV10 it is a metal, whose electrons carry and scatter heat, so Slack's estimate is left out."]}, "run_times": {"this_calculation": ["The learned potential PET-OMat, finite-difference Hessian to precondition DFT's relaxation, 2 runs (4 atoms): 1 s each on 4 vCPUs (AMD EPYC).", "VASP, rVV10 relaxation in a fixed cell for the elastic constants, 2 runs (4 atoms, 19×19×19 k-mesh, 1 step): 3.4 to 5.3 min each on 16 vCPUs (AMD EPYC).", "Together these used 2.3 vCPU-hours."]}}